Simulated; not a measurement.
{"formula": "Sr6Y2Al4O15", "space_group": "C2", "property": "surface energy and band edges", "of": {"face": "(2 0 -1)", "terminations": ["half a plane of Sr, with O at 0.29 Å beneath it as cut", "half a plane of Sr, with O at 0.29 Å beneath it as cut"]}, "method": {"name": "r²SCAN on a slab, with HSE06 for the band edges that are marked so", "program": "dft", "known_error": "In our tests on ten faces, ionisation energies were on average 0.4 eV off in HSE06 and 0.8 in r²SCAN, and up to 1.1 and 1.7 too low (MgO), and seven faces' affinities 0.3 and 0.4 eV off on average, and up to 0.9 and 1.2; the surface energy is untested."}, "notes": ["Those differ slightly, which adds to the error of any difference between the runs, and can by itself fail a check.", "The band edges are the crystal's own, and leave out the face's states in the gap, which either side may hold.", "The cut leaves half of one plane on each side, and a face that ends in a whole plane can have very different values.", "The cut breaks 15.0 Sr–O (2.36 to 2.87 Å) and 3.0 Al–O (1.77 Å) bonds per nm², for the two new faces together.", "The slab's two sides end in the same planes, but their atoms may lie differently, so its energy and stress are their means, and any pair of numbers has one for each.", "The slab is bare and stoichiometric. A learned potential (PET-OMat) chose its cut and starting positions, from which r²SCAN relaxed it, with its middle held. A reconstruction may have been missed.", "The remaining notes are on the crystal's structure and ground state.", "The gap in r²SCAN is typically 20 to 30% too narrow, by our tests."], "caution": "Some of these results are doubtful; see the notes after them.", "structure": {"cell": {"a": 17.579, "b": 5.732, "c": 7.698, "beta": 90.75}, "sites": [["Sr", "2a", 0, 0, 0], ["Sr", "2b", 0, 0.9354, 0.5], ["Sr", "4c", 0.1591, 0.5645, 0.9672], ["Sr", "4c", 0.1733, 0.5452, 0.5043], ["Y", "4c", 0.157, 0.0405, 0.2463], ["Al", "4c", 0.013, 0.5006, 0.2267], ["Al", "4c", 0.1907, 0.0522, 0.7561], ["O", "2a", 0, 0.5041, 0], ["O", "4c", 0.0432, 0.216, 0.272], ["O", "4c", 0.0706, 0.6139, 0.6918], ["O", "4c", 0.0883, 0.7041, 0.2589], ["O", "4c", 0.1371, 0.0327, 0.9482], ["O", "4c", 0.1591, 0.0401, 0.5372], ["O", "4c", 0.2399, 0.3199, 0.7668], ["O", "4c", 0.2394, 0.3292, 0.227]], "relaxed_in": "r²SCAN", "starting_structure": "a calculated one from the Materials Project", "slab": {"atoms": 162, "thickness_A": 17.5, "surface_cell": {"a": 11.46, "b": 11.96, "gamma": 76.1}}}, "values": {"mean_surface_energy_J_per_m2": 1.3, "ionisation_energy_eV": [5.1, 5.08], "electron_affinity_eV": [0.28, 0.27], "ionisation_energy_hse06_eV": [5.78, 5.77], "electron_affinity_hse06_eV": [0.06, 0.04], "filled_surface_states_above_valence_top_eV": 0.48, "empty_surface_states_below_conduction_bottom_eV": 1.01, "mean_tensile_surface_stress_averaged_over_directions_N_per_m": -0.2, "outer_atoms_move_out_from_slab_middle_A": [{"Sr": 0.08}, {"Sr": 0.09}]}, "ground_state": {"method": "r²SCAN", "program": "dft", "energy_above_hull_meV_per_atom": 0, "magnetic_order": "none"}, "notes_on_the_results": {"notes": ["Relaxing moves Sr atoms by up to 2.0 Å, so the values are of a face that has rearranged, and may no longer end as it was cut.", "The lowest of the face's empty states lies only 1.27 eV under the lower of the two vacuum levels. If it's on that side, it may reach well outside the face."]}, "run_times": {"this_property": ["The learned potential PET-OMat, first guess at the structure, which DFT may not use (27 atoms): 13 s on 4 vCPUs (AMD EPYC).", "The learned potential PET-OMat, screening and relaxations of candidate slabs, 3 runs (at most 128 atoms): from 3.6 min (1 face) to 12 min (15 faces) on 16 vCPUs, summing to 21 min.", "r²SCAN single point, 28 runs: from 15 s (54 atoms, 6 k-points, cell with vacuum) to 11 min (162 atoms, 25 k-points, cell with vacuum) on 16 vCPUs (AMD EPYC), summing to 45 min.", "r²SCAN single point, 2 runs (27 atoms): 36 s (36 k-points) and 44 s (48 k-points) on 4 vCPUs (AMD EPYC).", "r²SCAN single point (81 atoms, 80 k-points, cell with vacuum): 19 min on 16 vCPUs (AMD EPYC).", "r²SCAN relaxation in a fixed cell, 12 runs (cell with vacuum): from 34 s (54 atoms, 6 k-points, 5 steps) to 3.2 min (162 atoms, 4 k-points, 7 steps) on 16 vCPUs (AMD EPYC), summing to 22 min.", "r²SCAN single point with band energies, 6 runs (cell with vacuum): from 2.1 min (81 atoms, 12 k-points, bands at 22 k-points) to 11 min (162 atoms, 8 k-points, bands at 18 k-points) on 16 vCPUs (AMD EPYC), summing to 28 min.", "r²SCAN single point with band energies, 2 runs (27 atoms, bands at 1 k-point): 17 s (15 k-points) and 25 s (30 k-points) on 4 vCPUs (AMD EPYC).", "HSE06 single point with band energies (27 atoms, 15 k-points, bands at 3 k-points): 45 s on 16 vCPUs (AMD EPYC).", "HSE06 single point, 3 runs (54 atoms, 6 k-points, cell with vacuum): 9.9 to 12 min each on 16 vCPUs (AMD EPYC), summing to 33 min.", "HSE06 single point, 2 runs (108 atoms, cell with vacuum): 69 min (4 k-points) and 81 min (3 k-points) on 32 vCPUs (AMD EPYC).", "Together these used 125 vCPU-hours.", "These runs were for 6 cuts of its faces together."]}}